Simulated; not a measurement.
{"formula": "Fr2LiCrF6", "space_group": "P-3m1", "property": "magnetocrystalline anisotropy and orbital moments", "method": {"name": "r²SCAN with spin–orbit coupling, in the projected form, by second variation", "program": "dft", "known_error": "On insulators with first-row d³ or high-spin d⁵ ions in our tests, it missed the measured anisotropy by up to 0.35 meV per magnetic atom. On eight of those in the DFT code, second variation missed by up to 0.13 meV, which was half of that crystal's measured value, and gave the wrong sign for one with a tiny anisotropy. r²SCAN has no unique form for spins that can tilt. On 60 random magnets with small cells, in the DFT code but with older PAW data and coarser k-meshes, the spin–orbit part in its multicollinear form, which we trust less, differed from the projected form's by a median of 21%, and had the other sign for 6. In the projected form, second variation came within 10% of self-consistent runs for 56 of the 58 of those that had both."}, "notes": ["These values belong to the calculated collinear order, which may well not be the real one, and another order would have others.", "With so heavy an element, second variation can be a third off a self-consistent result.", "The anisotropy is for 0 K, and includes the dipolar energy. We haven't tested the orbital moments against measurements.", "The remaining notes are on the crystal's structure and ground state.", "Nearly all the compounds of Fr from which the hull is built are copies of like elements' compounds, so a missing competing phase is likelier than usual.", "In our tests on five chlorides and bromides, the gap in r²SCAN with a U was up to 1.5 eV too narrow. We have tested no fluoride, whose gap may be several eV too narrow.", "r²SCAN+U can choose the wrong magnetic order, or give one to a crystal that really has none."], "caution": "Some of these results are doubtful; see the notes after them.", "structure": {"cell": {"a": 6.371, "c": 5.096}, "sites": [["Fr", "2d", "1/3", "2/3", 0.2302], ["Li", "1a", 0, 0, 0], ["Cr", "1b", 0, 0, 0.5], ["F", "6i", 0.1364, 0.8636, 0.7328]], "relaxed_in": "r²SCAN+U (U = 1 eV on Cr)", "starting_structure": "a guess, made by putting other elements into another crystal's structure, with its cell estimated from like compounds, by learned potentials and a fit to DFT's volumes"}, "values": {"anisotropy_constant_MJ_per_m3": -0.03, "anisotropy_energy_meV_per_magnetic_atom": -0.034, "easy_plane_at_right_angles_to": "c", "direction_is_clear_of_the_known_error": false, "spin_magnetisation_T": 0.2, "orbital_moments_μB": {"spins along c": {"Cr": -0.024}, "spins along a": {"Cr": -0.024}}}, "ground_state": {"method": "r²SCAN+U", "program": "dft", "energy_above_hull_meV_per_atom": 0, "magnetic_order": "ferromagnetic", "kind_of_order_is_decided_in_this_method": false}, "notes_on_the_results": {"notes": ["Spin–orbit coupling is added to the collinear state by second variation. In r²SCAN the spin moments within atomic spheres are Cr 2.39 μB. This calculation leaves out the U, so its moments and gap differ from the ground state's. Without spin–orbit coupling, and on a rough k-mesh, the gap is about 3.8 eV.", "The spins come out lying in the plane at right angles to c. Along c they cost 0.0339 meV per magnetic atom more, so K = −0.0303 MJ/m³. K is less than semilocal functionals usually miss by in an insulator, so which direction is easier isn't settled.", "In meV per magnetic atom, the energy along a less that along c is made of −0.040 from spin–orbit coupling in second variation and +0.006 from the dipolar fields between the atoms (without a sample's shape). Half the change in each element's spin–orbit energy is Fr +0.005, Li +0.000, Cr −0.044, F −0.002. That splits what two elements cause together equally between them, and would add up to the first part if second order were exact.", "Orbital moments are means over a site's atoms, projected on orthogonalised (Löwdin) atomic orbitals, in second variation, and positive where parallel to the atom's spin.", "The anisotropy field 2|K|/M would be 0.390 T, but no field, magnetic hardness or energy product is given as a value, since K's sign isn't settled.", "The dipolar part is summed over the spin density of the run without spin–orbit coupling. It leaves out each atom's field on itself, taking an atom to be all the points that lie nearest to it. With touching spheres as the atoms, it would be +0.001 meV per magnetic atom, in place of +0.006.", "In its projected form, r²SCAN sees the spin density only along the direction that is being tested, so a tilt of the spins away from that direction has no exchange field.", "The finest k-mesh has 480 points, with a smearing of 0.05 eV. The directions are compared by their free energies at that smearing. The PAW data and the cutoff, of 627 eV, are the defaults of the DFT code.", "The remaining notes are on the crystal's structure and ground state.", "The magnetic order is undecided, since the lowest states are too close to rank with confidence.", "The gap depends on the order: in r²SCAN+U and on the same k-points, another state, with opposed spins and no net moment, has a gap that is 0.06 eV wider."]}, "run_times": {"this_property": ["r²SCAN single point (10 atoms, 60 k-points, spin-polarised): 14 s on 4 vCPUs (Intel Xeon).", "NumPy and SciPy, dipolar sum over the spin density: 9 s on 4 vCPUs (Intel Xeon).", "r²SCAN single point with force-theorem magnetic anisotropy, continued from the converged state, 2 runs (10 atoms, 60 k-points, spin-polarised): 26 s and 64 s (480-point k-mesh for the non-self-consistent bands) on 4 vCPUs (Intel Xeon).", "Together these used 7.5 vCPU-minutes."]}}